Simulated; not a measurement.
{"material": "amorphous Zr₀.₈B₀.₂O₁.₆₃N₀.₁₈ on monolayer MoS₂", "family": "amorphous insulators on monolayer channels", "design": {"channel": "MoS2", "host": "Zr", "guest": "B", "share": 0.2, "nitrogen": 0.1}, "what": "one cell of amorphous Zr₀.₈B₀.₂O₁.₆₃N₀.₁₈", "formula": "Zr30B7N7O60", "method": "Quenched from the melt with the learned potential PET-MAD, which also gave the vibrations, and relaxed with its cell in r²SCAN (our DFT code). The gap with vibrations is from one snapshot, so its difference from the gap at rest is noisy. A gap is at Γ. It passes over one filled level for every 20 anions, and up to as many empty ones that are spread over fewer than ten atoms. The optical permittivity is from r²SCAN in VASP.", "check_against_measurements": {"summary": "This method failed its check, against 20 barriers for holes by photoemission on MoS₂ and WS₂ of one or more layers. A change of insulator was 1.31 eV off (root mean square), where 0.5 was allowed and predicting no change gives 1.28. The values were 1.0 eV off, and the worst, one each of TiO₂ and ZnO, 2.5 eV. Three changes of channel on silica were 0.95 eV off, against 0.57. Six conduction edges by internal photoemission were from 0.4 eV too low to 1.4 eV too high. These figures are from before hydrogen was tethered to the anions in the melt. The channel's gap, which the barrier for electrons subtracts, is unchecked, as are the density, the permittivity and the bonds.", "properties": {}}, "caveats": ["By our own rule, a cell is partly crystallised if its cations' strongest Bragg peak is over half a perfect crystal's. Glassy ones have 0.15 to 0.4 of it, and some lie between.", "The hybrid's gaps of these glasses can miss those of real films by about 2 eV either way. Silica's is 9.9 eV against a measured 8.9 (Afanas'ev and Stesmans, 2000)."], "quench_ps": 13.8, "partly_crystallised": false, "density_g_cm3": 4.856, "optical_permittivity_zz": 4.495, "gap_ev": {"r2scan": 3.524, "hse06": 4.448, "dielectric_dependent_pbe0": 4.974, "dielectric_dependent_pbe0_with_vibrations": 4.92}, "cations": {"B": {"anions_around": 3.0, "median_bond_angstrom": 1.386}, "Zr": {"anions_around": 6.467, "median_bond_angstrom": 2.143}}, "largest_force_left_ev_angstrom": 0.047, "structure_from_learned_potential": {"lattice_angstrom": [[10.964, 0.0, 0.0], [0.0, 10.964, 0.0], [0.0, 0.0, 10.964]], "sites_fractional": [["B", 0.4765, 0.5152, 0.2068], ["O", 0.0259, 0.8875, 0.2005], ["O", 0.1425, 0.5802, 0.9815], ["Zr", 0.7708, 0.2082, 0.9845], ["O", 0.1151, 0.1321, 0.2075], ["N", 0.6747, 0.715, 0.9574], ["O", 0.875, 0.7064, 0.3855], ["Zr", 0.2785, 0.3717, 0.9261], ["O", 0.6021, 0.1349, 0.9689], ["O", 0.4484, 0.7777, 0.0092], ["O", 0.2682, 0.4745, 0.7523], ["O", 0.9132, 0.306, 0.713], ["O", 0.7272, 0.5483, 0.7825], ["O", 0.1614, 0.3542, 0.0735], ["Zr", 0.7002, 0.7752, 0.4178], ["B", 0.7221, 0.8762, 0.6548], ["Zr", 0.0519, 0.7106, 0.8648], ["O", 0.0621, 0.35, 0.3381], ["B", 0.7897, 0.2929, 0.7038], ["Zr", 0.4706, 0.9437, 0.3371], ["O", 0.8741, 0.7052, 0.7326], ["Zr", 0.5265, 0.8367, 0.8002], ["Zr", 0.5184, 0.2143, 0.8257], ["O", 0.4557, 0.4722, 0.5683], ["N", 0.3525, 0.8524, 0.7086], ["O", 0.4026, 0.2445, 0.9974], ["O", 0.4191, 0.0174, 0.5086], ["Zr", 0.6314, 0.496, 0.6312], ["O", 0.5119, 0.4122, 0.2636], ["O", 0.0583, 0.9004, 0.849], ["O", 0.2694, 0.9734, 0.0424], ["O", 0.6772, 0.3855, 0.0056], ["Zr", 0.9666, 0.4938, 0.3688], ["Zr", 0.9307, 0.743, 0.1913], ["O", 0.3266, 0.2116, 0.4811], ["Zr", 0.8848, 0.9535, 0.8805], ["N", 0.94, 0.538, 0.8558], ["O", 0.8777, 0.0303, 0.3526], ["Zr", 0.9725, 0.7017, 0.5655], ["B", 0.8438, 0.5967, 0.791], ["O", 0.9361, 0.1381, 0.9055], ["B", 0.3697, 0.5418, 0.5035], ["Zr", 0.9918, 0.4783, 0.0334], ["Zr", 0.9643, 0.0017, 0.5093], ["Zr", 0.3091, 0.6619, 0.7127], ["O", 0.7111, 0.2074, 0.186], ["Zr", 0.1997, 0.9545, 0.2272], ["N", 0.1122, 0.6477, 0.6936], ["O", 0.6486, 0.9659, 0.3842], ["Zr", 0.5802, 0.535, 0.9274], ["Zr", 0.0601, 0.4593, 0.7104], ["Zr", 0.6819, 0.3916, 0.1942], ["Zr", 0.0539, 0.1721, 0.7368], ["O", 0.8004, 0.4523, 0.3082], ["O", 0.1619, 0.1236, 0.8974], ["O", 0.0942, 0.3424, 0.8581], ["O", 0.7266, 0.347, 0.6095], ["O", 0.1962, 0.0441, 0.6755], ["O", 0.5706, 0.5679, 0.1331], ["O", 0.6091, 0.8364, 0.6223], ["O", 0.9159, 0.3103, 0.0686], ["O", 0.6739, 0.6186, 0.5097], ["N", 0.345, 0.6679, 0.5281], ["O", 0.3331, 0.2506, 0.7873], ["O", 0.4822, 0.194, 0.6251], ["O", 0.5345, 0.399, 0.7934], ["O", 0.4422, 0.0041, 0.869], ["Zr", 0.4322, 0.0707, 0.067], ["O", 0.2238, 0.7571, 0.1844], ["O", 0.5407, 0.7604, 0.3111], ["Zr", 0.2576, 0.9132, 0.5563], ["O", 0.7229, 0.2296, 0.7931], ["O", 0.7273, 0.9182, 0.7741], ["O", 0.9317, 0.0371, 0.6962], ["O", 0.0929, 0.6417, 0.4139], ["O", 0.8098, 0.0243, 0.0474], ["O", 0.2395, 0.7599, 0.8875], ["O", 0.3928, 0.5166, 0.9719], ["O", 0.0749, 0.8537, 0.5527], ["O", 0.5676, 0.9569, 0.1536], ["O", 0.3019, 0.8515, 0.3746], ["O", 0.493, 0.6526, 0.7829], ["Zr", 0.1468, 0.2054, 0.4006], ["Zr", 0.2486, 0.9577, 0.8496], ["O", 0.0156, 0.5709, 0.1986], ["O", 0.7575, 0.8188, 0.2181], ["O", 0.1452, 0.0185, 0.4114], ["N", 0.3669, 0.06, 0.2421], ["Zr", 0.0721, 0.1983, 0.044], ["O", 0.9508, 0.5124, 0.5589], ["Zr", 0.2996, 0.6711, 0.0446], ["Zr", 0.258, 0.6598, 0.3518], ["Zr", 0.7501, 0.0247, 0.23], ["B", 0.4153, 0.1381, 0.5363], ["N", 0.9012, 0.7767, 0.9863], ["O", 0.0164, 0.1726, 0.5241], ["O", 0.3674, 0.5751, 0.2096], ["O", 0.8241, 0.5923, 0.0732], ["B", 0.7985, 0.694, 0.9976], ["O", 0.1512, 0.3185, 0.6141], ["O", 0.8137, 0.8661, 0.5648], ["Zr", 0.5926, 0.769, 0.123], ["Zr", 0.3324, 0.337, 0.6308], ["O", 0.2972, 0.4799, 0.4261]]}, "structure_after_r2scan": {"lattice_angstrom": [[10.983, 0.096, 0.091], [0.096, 11.203, 0.155], [0.091, 0.155, 10.76]], "sites_fractional": [["B", 0.4789, 0.5143, 0.217], ["O", 0.0224, 0.8838, 0.1966], ["O", 0.1433, 0.578, 0.9839], ["Zr", 0.7698, 0.209, 0.9839], ["O", 0.1115, 0.1279, 0.1962], ["N", 0.6707, 0.7229, 0.9538], ["O", 0.873, 0.7048, 0.3865], ["Zr", 0.2823, 0.376, 0.9235], ["O", 0.5984, 0.1415, 0.9659], ["O", 0.4479, 0.7669, 0.0111], ["O", 0.2678, 0.4765, 0.7466], ["O", 0.9142, 0.3112, 0.7113], ["O", 0.7312, 0.545, 0.794], ["O", 0.1625, 0.3538, 0.0747], ["Zr", 0.6991, 0.7776, 0.4235], ["B", 0.7262, 0.8753, 0.656], ["Zr", 0.054, 0.7112, 0.865], ["O", 0.0691, 0.3547, 0.3371], ["B", 0.7916, 0.3016, 0.7027], ["Zr", 0.4659, 0.9429, 0.3358], ["O", 0.8707, 0.6988, 0.7288], ["Zr", 0.5393, 0.8282, 0.8153], ["Zr", 0.5199, 0.2246, 0.8183], ["O", 0.4635, 0.4667, 0.5699], ["N", 0.3443, 0.8494, 0.7051], ["O", 0.396, 0.2396, 0.9921], ["O", 0.4151, 0.0209, 0.5055], ["Zr", 0.6296, 0.5058, 0.6407], ["O", 0.5125, 0.4113, 0.2758], ["O", 0.0605, 0.8991, 0.8489], ["O", 0.269, 0.9674, 0.0407], ["O", 0.6781, 0.3854, 0.017], ["Zr", 0.9678, 0.4922, 0.3729], ["Zr", 0.9271, 0.7425, 0.1887], ["O", 0.3172, 0.2094, 0.4707], ["Zr", 0.887, 0.9589, 0.878], ["N", 0.945, 0.5393, 0.8601], ["O", 0.8745, 0.0312, 0.3504], ["Zr", 0.9748, 0.7051, 0.5622], ["B", 0.8462, 0.5939, 0.7946], ["O", 0.9364, 0.1419, 0.9033], ["B", 0.3766, 0.5395, 0.5112], ["Zr", 0.9926, 0.4768, 0.0389], ["Zr", 0.9656, 0.006, 0.5071], ["Zr", 0.3148, 0.6655, 0.7128], ["O", 0.7102, 0.2015, 0.1899], ["Zr", 0.1943, 0.9466, 0.2215], ["N", 0.115, 0.6513, 0.6945], ["O", 0.6428, 0.9646, 0.3836], ["Zr", 0.5839, 0.5351, 0.9381], ["Zr", 0.0641, 0.4632, 0.7127], ["Zr", 0.6828, 0.3802, 0.206], ["Zr", 0.0544, 0.1769, 0.7295], ["O", 0.8066, 0.4436, 0.3091], ["O", 0.1629, 0.1204, 0.8895], ["O", 0.0965, 0.3401, 0.8622], ["O", 0.7266, 0.3607, 0.6112], ["O", 0.1938, 0.0454, 0.6706], ["O", 0.5722, 0.5673, 0.1417], ["O", 0.6148, 0.8333, 0.6259], ["O", 0.9142, 0.3112, 0.0648], ["O", 0.6726, 0.6228, 0.5126], ["N", 0.3597, 0.6637, 0.5275], ["O", 0.3369, 0.2609, 0.78], ["O", 0.4767, 0.1979, 0.612], ["O", 0.5398, 0.4022, 0.8066], ["O", 0.4479, 0.9849, 0.8712], ["Zr", 0.4296, 0.0677, 0.0604], ["O", 0.2222, 0.7526, 0.1872], ["O", 0.5397, 0.7612, 0.3171], ["Zr", 0.2531, 0.9182, 0.5557], ["O", 0.7246, 0.2345, 0.7915], ["O", 0.7303, 0.9157, 0.7763], ["O", 0.9322, 0.0424, 0.6945], ["O", 0.0941, 0.6416, 0.4141], ["O", 0.8044, 0.0266, 0.0432], ["O", 0.2381, 0.7575, 0.8928], ["O", 0.3946, 0.5132, 0.9792], ["O", 0.0724, 0.8555, 0.5522], ["O", 0.5616, 0.9512, 0.1487], ["O", 0.3013, 0.8496, 0.3738], ["O", 0.4995, 0.6478, 0.7824], ["Zr", 0.1479, 0.1986, 0.3746], ["Zr", 0.2468, 0.9527, 0.8476], ["O", 0.0105, 0.5724, 0.2001], ["O", 0.7546, 0.8201, 0.2189], ["O", 0.1408, 0.0149, 0.4028], ["N", 0.3607, 0.0587, 0.2386], ["Zr", 0.0732, 0.2046, 0.0307], ["O", 0.9547, 0.5172, 0.563], ["Zr", 0.298, 0.6643, 0.0475], ["Zr", 0.2612, 0.6606, 0.3586], ["Zr", 0.7475, 0.0208, 0.2297], ["B", 0.4091, 0.1398, 0.5284], ["N", 0.8972, 0.783, 0.9812], ["O", 0.0224, 0.1733, 0.5128], ["O", 0.3692, 0.5734, 0.221], ["O", 0.8207, 0.6016, 0.0706], ["B", 0.7959, 0.7025, 0.9926], ["O", 0.1456, 0.3191, 0.6204], ["O", 0.8172, 0.8689, 0.5636], ["Zr", 0.5901, 0.7669, 0.1292], ["Zr", 0.3251, 0.3389, 0.6123], ["O", 0.2918, 0.4774, 0.4492]]}, "run_times": ["r²SCAN and HSE06 on the channel in our DFT code, 2 runs (3 to 12 atoms): 8 to 30 s each on 16 vCPUs (AMD EPYC, Intel Xeon).", "melt, quench and vibrations of the glass with PET-MAD, 6 runs (104 atoms): 1,571 to 3,755 s each on 4 vCPUs (AMD EPYC).", "r²SCAN relaxation of the glass in our DFT code, 6 runs (104 atoms): 183 to 572 s each on 16 vCPUs (AMD EPYC).", "levels of the glass in our DFT code, once with HSE06 and twice with dielectric-dependent PBE0, 6 runs (104 atoms): 199 to 357 s each on 16 vCPUs (AMD EPYC, Intel Xeon).", "melt and quench of the film with PET-MAD, 16 runs (127 atoms): 1,242 to 2,470 s each on 4 vCPUs (AMD EPYC, Intel Xeon).", "relaxation of the sheet on the film with PET-MAD and D3, 16 runs (163 atoms): 419 to 796 s each on 4 vCPUs (AMD EPYC).", "r²SCAN+rVV10 relaxation of the stack in our DFT code, 16 runs (163 atoms): 75 to 118 s each on 16 vCPUs (AMD EPYC, Intel Xeon)."]}